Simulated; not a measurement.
{"formula": "C6H18Cl2CoN18O4", "space_group": "P1", "property": "magnetic ground state among collinear orders", "method": {"name": "r²SCAN+rVV10", "program": "dft", "known_error": "On insulators without a U in our tests, it told rightly whether a magnet has a net moment or is an antiferromagnet in 124 of 135, missed measured ordered moments by 0.4 μB on average, and gave an order to 9 of 22 that really have none. Its competing phases and elements may have used any of our builds. Put on one zero, their energies agreed within 0.13 meV per atom in nine of ten, but about one magnetic run in fifty ended in another state."}, "notes": ["The moments are spins alone, and a site's is that within a sphere whose radius is about 0.4 of its atom's shortest bond.", "A label such as N4 counts that element's sites, in the structure's order.", "Without a U, the gap in r²SCAN+rVV10 of a compound with moments on an open d shell can be several times too narrow."], "caution": "Some of these results are doubtful; see the notes after them.", "structure": {"cell": {"a": 6.112, "b": 8.982, "c": 9.186, "alpha": 119.19, "beta": 90.38, "gamma": 90.92}, "sites": [["Co", "1a", 0, 0, 0], ["C", "1a", 0.0758, 0.3178, 0.0274], ["C", "1a", 0.0804, 0.9829, 0.2807], ["C", "1a", 0.0935, 0.7183, 0.6907], ["C", "1a", 0.3994, 0.324, 0.9336], ["C", "1a", 0.4087, 0.0758, 0.3757], ["C", "1a", 0.4132, 0.6071, 0.6641], ["O", "1a", 0.1243, 0.331, 0.6733], ["O", "1a", 0.7963, 0.1806, 0.662], ["O", "1a", 0.8095, 0.4823, 0.8132], ["O", "1a", 0.8185, 0.3384, 0.5181], ["N", "1a", 0.1576, 0.1635, 0.9618], ["N", "1a", 0.1674, 0.0491, 0.1932], ["N", "1a", 0.176, 0.4959, 0.4082], ["N", "1a", 0.1919, 0.7939, 0.8377], ["N", "1a", 0.1949, 0.5965, 0.0688], ["N", "1a", 0.1947, 0.9399, 0.5126], ["N", "1a", 0.2249, 0.4234, 0.0139], ["N", "1a", 0.2264, 0.5996, 0.5773], ["N", "1a", 0.2275, 0.9967, 0.3972], ["N", "1a", 0.3644, 0.1674, 0.9026], ["N", "1a", 0.378, 0.1064, 0.2519], ["N", "1a", 0.3982, 0.7243, 0.8202], ["N", "1a", 0.7869, 0.2395, 0.1381], ["N", "1a", 0.8141, 0.866, 0.0781], ["N", "1a", 0.8184, 0.918, 0.7905], ["N", "1a", 0.8739, 0.3576, 0.0916], ["N", "1a", 0.8753, 0.9161, 0.2474], ["N", "1a", 0.8873, 0.7536, 0.6636], ["H", "1a", 0.1671, 0.3732, 0.3858], ["H", "1a", 0.2094, 0.0438, 0.6285], ["H", "1a", 0.2114, 0.6148, 0.9682], ["H", "1a", 0.3059, 0.5084, 0.3451], ["H", "1a", 0.3211, 0.6599, 0.151], ["H", "1a", 0.3212, 0.8606, 0.4973], ["H", "1a", 0.5431, 0.3727, 0.9019], ["H", "1a", 0.5505, 0.5259, 0.6069], ["H", "1a", 0.5538, 0.1061, 0.4532], ["H", "1a", 0.6254, 0.2185, 0.1051], ["H", "1a", 0.6514, 0.8892, 0.076], ["H", "1a", 0.6567, 0.9046, 0.8107], ["H", "1a", 0.7982, 0.2909, 0.2645], ["H", "1a", 0.8267, 0.8338, 0.2889], ["H", "1a", 0.8295, 0.0024, 0.7459], ["H", "1a", 0.834, 0.7373, 0.0052], ["H", "1a", 0.8411, 0.4829, 0.1693], ["H", "1a", 0.8417, 0.7224, 0.5446], ["Cl", "1a", 0.599, 0.677, 0.3388], ["Cl", "1a", 0.8879, 0.3333, 0.667]], "relaxed_in": "r²SCAN+rVV10", "starting_structure": "a measured one from the Crystallography Open Database"}, "values": {"magnetic_order": "ferromagnetic", "kind_of_order_is_decided_in_this_method": false, "net_moment_μB_per_formula_unit": 1.0, "magnetisation_T": 0.026, "site_moments_μB": {"Co": 0.87, "N4": 0.04}, "list_of_orders_from_another_structure_or_filling": [{"order": "spins opposed in all of the Co–Co pairs at 6.11 Å, none at 8.98 Å and none at 9.19 Å (2.4 μB on Co)", "energy_meV_per_magnetic_atom": -0.2}, {"order": "spins opposed in all of the Co–Co pairs at 6.11 Å, none at 8.98 Å and all at 9.19 Å (2.4 μB on Co)", "energy_meV_per_magnetic_atom": -0.2}, {"order": "spins opposed in all of the Co–Co pairs at 6.11 Å, all at 8.98 Å and all at 9.19 Å (2.4 μB on Co)", "energy_meV_per_magnetic_atom": -0.2}, {"order": "spins opposed in none of the Co–Co pairs at 6.11 Å, all at 8.98 Å and none at 9.19 Å (2.4 μB on Co)", "energy_meV_per_magnetic_atom": 0.0}, {"order": "parallel spins (2.4 μB on Co)", "energy_meV_per_magnetic_atom": 0}]}, "ground_state": {"method": "r²SCAN+rVV10", "program": "dft", "energy_above_hull_meV_per_atom": 431}, "notes_on_the_results": {"notes": ["By their coarse meshes of k-points, the list's energies can be several meV off.", "The runs in the list of orders had another structure, spin state or filling of the orbitals than the ground state, so their energies don't measure the coupling of its spins.", "Its volume ends 7% smaller than in the measured structure from which it began. The calculation leaves out thermal and zero-point expansion.", "An atom of Co has a shortest bond of 1.89 Å, against 2.06 in the starting structure. So it may have ended in a lower spin state than the real crystal's, and then the structure, moments and gap aren't the real one's.", "The crystal's relaxation began in space group P3 with 49 atoms in the primitive cell, and didn't keep that symmetry.", "The magnetic order is undecided, since the orders that were compared may have ended in different structures or states. The values are for the one that ends lowest.", "This is the lowest state found from 17 collinear starts. The list's distances and energies, per Co, are from rougher runs with fewer k-points, on one structure close to the final one. With the two compared states relaxed and with the full k-points, the best other state (spins opposed in none of the pairs at 6.11 Å, none at 8.98 Å and all at 9.19 Å) lies 35 meV per Co higher. The list leaves out further states, from 0.0 up.", "The starting structure's symmetry leaves electrons in a partly filled degenerate level, so strains that split it were tried too, and led to this state.", "Parallel spins gain 345 meV per Co on leaving the crystal's symmetry, under which the electrons share a degenerate level's orbitals equally. That comes from filling some of those orbitals rather than others, together with the distortion, and mostly from the filling if the atoms hardly move.", "The spins lie far apart for so large a coupling. So the final difference probably comes from a distortion or a state that only one of the orders reached.", "Other spin states of Co were relaxed from the one that is given, of a net 1 μB per Co, with any net moment held. They kept its symmetry, so another distortion could lower them. The state of 3 μB lies 35 meV per Co higher. Holding a net 5 μB per Co in place of 1 costs 4.5 eV with no atom moved, so that wasn't relaxed."]}}